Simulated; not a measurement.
{"formula": "VCl5", "space_group": "P-1", "property": "phonon spectrum", "method": {"name": "harmonic phonons by finite displacements in r²SCAN+rVV10", "program": "The DFT code for the forces and phonopy 4.13 for the interpolation, with our own scripts for the force constants and sums", "known_error": "In our tests of r²SCAN on insulators without moments, the highest optical frequency at Γ, without any longitudinal shift, was typically 1.3% from the measured one (91 crystals) and the entropy at 298 K 1.2% (62), with nine in ten within about 6 and 4%, but one soft polar mode was 30% too low."}, "notes": ["The force constants are from frozen waves at 8 distinct wavevectors, on a superlattice that is at least 11 Å across. One further wave was calculated apart, and the interpolation doesn't use it.", "The LO–TO splitting is from Born charges and ε∞ found by perturbation theory with r²SCAN.", "The optical frequencies at Γ are without the shift of the longitudinal modes.", "The sums over the modes are given whether or not the crystal survives to each temperature, and leave out anharmonicity and thermal expansion.", "The low modes, which move whole molecules or free atoms against one another, weren't tested against measurement.", "An instability between the calculated wavevectors could be missed, as could a weak one to a uniform strain.", "The Debye temperature is that of a Debye spectrum with the same mean frequency, and can lie far from the usual one, which rests on the sound waves.", "Wavevectors q are in the reciprocal axes of the conventional cell."], "caution": "Some of these results are doubtful; see the notes after them.", "structure": {"cell": {"a": 5.955, "b": 6.464, "c": 8.776, "alpha": 108.9, "beta": 90.97, "gamma": 116.07}, "sites": [["V", "2i", 0.1074, 0.2239, 0.224], ["Cl", "2i", 0.0738, 0.8161, 0.5698], ["Cl", "2i", 0.1192, 0.6221, 0.8503], ["Cl", "2i", 0.2409, 0.1839, 0.956], ["Cl", "2i", 0.3043, 0.0117, 0.2485], ["Cl", "2i", 0.4436, 0.5756, 0.3306]], "relaxed_in": "r²SCAN+rVV10", "starting_structure": "a calculated one from the Materials Project"}, "values": {"has_imaginary_modes": false, "highest_frequency_cm-1": 464, "optical_frequencies_at_gamma_cm-1": [45, 60, 72, 74, 77, 84, 91, 104, 118, 122, 130, 151, 159, 168, 180, 194, 202, 204, 207, 209, 223, 230, 236, 240, 252, 336, 336, 369, 378, 384, 401, 422, 425], "highest_longitudinal_frequency_at_gamma_cm-1": 462, "frequencies_at_zone_boundary_cm-1": {"q = (0, 0, 1/2)": [29, 30, 36, 37, 52, 69, 71, 85, 88, 98, 106, 112, 125, 127, 149, 156, 166, 186, 196, 202, 204, 204, 212, 221, 230, 240, 248, 253, 339, 344, 367, 380, 402, 418, 420, 429], "q = (0, 1/2, 1/2)": [33, 35, 44, 54, 58, 68, 69, 76, 87, 99, 110, 119, 122, 130, 152, 152, 172, 176, 193, 202, 204, 212, 213, 217, 227, 235, 240, 251, 336, 339, 374, 384, 397, 401, 420, 464], "q = (1/2, 0, 0)": [37, 46, 52, 63, 64, 67, 68, 77, 88, 89, 109, 111, 121, 125, 150, 160, 169, 174, 188, 203, 207, 208, 213, 218, 230, 231, 241, 254, 339, 339, 383, 383, 392, 412, 421, 455], "q = (1/2, 1/2, 0)": [39, 51, 53, 60, 64, 66, 68, 77, 87, 94, 113, 114, 120, 124, 154, 156, 174, 177, 186, 205, 207, 208, 209, 214, 226, 230, 242, 257, 339, 345, 390, 397, 407, 413, 417, 438], "q = (0, 1/2, 0)": [42, 44, 54, 58, 61, 62, 69, 80, 88, 94, 110, 114, 124, 129, 152, 157, 172, 176, 191, 201, 205, 208, 214, 219, 227, 237, 239, 252, 338, 341, 369, 390, 408, 410, 430, 442], "q = (1/2, 1/2, 1/2)": [42, 46, 54, 55, 57, 68, 73, 73, 93, 97, 111, 114, 119, 126, 151, 154, 174, 180, 189, 202, 206, 210, 212, 212, 227, 231, 242, 257, 341, 344, 384, 396, 402, 416, 428, 433], "q = (1/2, 0, 1/2)": [45, 46, 48, 55, 68, 69, 70, 73, 88, 96, 109, 114, 120, 124, 149, 156, 168, 176, 191, 202, 206, 211, 214, 216, 229, 232, 242, 254, 338, 341, 380, 391, 396, 404, 425, 453]}, "dispersion_cm-1": {"(ζ, 0, 0)": {"ζ = 0": [0, 0, 0, 45, 60, 72, 75, 77, 84, 91, 104, 119, 122, 130, 151, 159, 168, 181, 194, 202, 206, 209, 210, 223, 230, 237, 240, 253, 336, 336, 369, 384, 395, 401, 422, 458], "ζ = 1/4*": [20, 24, 41, 56, 57, 69, 74, 78, 86, 91, 107, 113, 123, 128, 151, 159, 169, 177, 191, 202, 207, 209, 212, 221, 230, 234, 241, 254, 338, 338, 375, 385, 393, 410, 418, 457], "ζ = 1/2": [37, 46, 52, 63, 64, 67, 68, 77, 88, 89, 109, 111, 121, 125, 150, 160, 169, 174, 188, 203, 207, 208, 213, 218, 230, 231, 241, 254, 339, 339, 383, 383, 392, 412, 421, 455]}, "(0, ζ, 0)": {"ζ = 0": [0, 0, 0, 45, 60, 72, 74, 77, 84, 91, 104, 122, 122, 130, 151, 159, 168, 183, 194, 202, 206, 208, 209, 223, 230, 240, 240, 253, 337, 342, 369, 381, 392, 401, 422, 452], "ζ = 1/4*": [2, 35, 44, 54, 57, 65, 76, 80, 88, 89, 111, 116, 125, 128, 152, 157, 171, 180, 193, 200, 206, 207, 212, 221, 228, 238, 240, 252, 337, 342, 369, 387, 399, 414, 417, 448], "ζ = 1/2": [42, 44, 54, 58, 61, 62, 69, 80, 88, 94, 110, 114, 124, 129, 152, 157, 172, 176, 191, 201, 205, 208, 214, 219, 227, 237, 239, 252, 338, 341, 369, 390, 408, 410, 430, 442]}, "(0, 0, ζ)": {"ζ = 0": [0, 0, 0, 45, 60, 72, 74, 77, 84, 91, 104, 122, 127, 130, 151, 159, 168, 188, 194, 202, 205, 207, 209, 223, 230, 240, 247, 253, 337, 346, 369, 379, 401, 415, 422, 430], "ζ = 1/4*": [14, 20, 33, 42, 52, 69, 73, 83, 86, 94, 105, 118, 126, 128, 150, 157, 167, 187, 195, 202, 204, 205, 211, 222, 230, 240, 248, 253, 338, 345, 368, 380, 402, 416, 421, 429], "ζ = 1/2": [29, 30, 36, 37, 52, 69, 71, 85, 88, 98, 106, 112, 125, 127, 149, 156, 166, 186, 196, 202, 204, 204, 212, 221, 230, 240, 248, 253, 339, 344, 367, 380, 402, 418, 420, 429]}}, "density_of_states": {"bin_width_cm-1": 25, "percent_of_modes": [1, 6, 13, 8, 9, 3, 8, 5, 14, 8, 3, 0, 0, 6, 1, 6, 7, 2, 1]}, "mean_frequency_cm-1": 197, "mean_frequency_by_element_cm-1": {"V": 253, "Cl": 185}, "debye_temperature_of_the_mean_frequency_K": 377, "widest_gap_cm-1": 78, "branch_groups": [{"branches": 14, "range_cm-1": [0, 131], "kinetic_energy_percent": {"Cl": 88, "V": 12}}, {"branches": 2, "range_cm-1": [149, 160], "kinetic_energy_percent": {"Cl": 92}}, {"branches": 12, "range_cm-1": [166, 257], "kinetic_energy_percent": {"Cl": 88, "V": 12}}, {"branches": 2, "range_cm-1": [335, 349], "kinetic_energy_percent": {"Cl": 85, "V": 15}}, {"branches": 6, "range_cm-1": [366, 464], "kinetic_energy_percent": {"Cl": 59, "V": 41}}], "zero_point_energy_meV_per_atom": 36.6, "vibrational_free_energy_meV_per_atom": {"50 K": 36, "100 K": 31, "200 K": 12, "298 K": -18, "600 K": -151, "1000 K": -385}, "vibrational_entropy_J_per_K_mol_atoms": {"50 K": 4.9, "100 K": 12.4, "200 K": 24.6, "298 K": 33.2, "600 K": 49.8, "1000 K": 62.3}, "isochoric_heat_capacity_J_per_K_mol_atoms": {"50 K": 7.5, "100 K": 14.3, "200 K": 20.5, "298 K": 22.7, "600 K": 24.3, "1000 K": 24.7}, "isochoric_specific_heat_at_298_K_J_per_g_K": 0.596, "mean_on_site_force_constant_N_per_m": {"V": 258, "Cl": 98}, "rms_displacement_along_one_axis_at_298_K_Å": null, "rms_displacement_along_one_axis_at_0_K_Å": null, "rms_displacement_by_axis_at_298_K_Å": null}, "ground_state": {"method": "r²SCAN+rVV10", "program": "dft", "energy_above_hull_meV_per_atom": 0, "magnetic_order": "none"}, "notes_on_the_results": {"notes": ["No mode is imaginary at the wavevectors that were calculated. Between them the interpolation dips to 12i cm⁻¹ in a few modes, which is probably its own error. Calculated directly at q = (0, 1/5, 0), where it gave 10i, the lowest mode is 19 cm⁻¹. At its other dips, calculated directly, the lowest mode is 24 cm⁻¹ at q = (1/4, −1/8, 1/8).", "The zone's boundary is listed only where a wave doubles the cell. The softest mode there has 70% of its kinetic energy on Cl and 30% on V.", "The displacements are unsettled and may be far off, and the sums at 50 to 200 K are less sure than the rest, since they rest on the longest waves, which the interpolation makes too soft.", "The dispersion's lines are in the reciprocal axes of the conventional cell, and run from Γ up to the wave that doubles the primitive cell. A point with * is interpolated, which is least sure for the lowest branches, and can make a real mode imaginary. At ζ = 0 the longitudinal modes have their shift for that direction. Here the interpolation may well make the lowest modes too soft.", "The remaining notes are on the crystal's structure and ground state.", "In our tests on crystals of molecules, so narrow a gap in r²SCAN+rVV10 was typically 25 to 40% narrower than HSE06's."]}, "run_times": {"this_property": ["r²SCAN+rVV10 single point, 201 runs: from 7 s (12 atoms, 96 k-points) to 2.3 min (60 atoms, 18 k-points) on 16 vCPUs, summing to 74 min.", "r²SCAN DFPT permittivity and Born charges with their ground state (12 atoms, 90 k-points, further k-points of its own for the field's response): 39 s on 16 vCPUs (AMD EPYC).", "phonopy, phonon spectrum and thermal properties from given force constants (12 atoms): 4 s on 4 vCPUs (AMD EPYC).", "phonopy, phonon density of states from given force constants (12 atoms): 2 s on 4 vCPUs (AMD EPYC).", "phonopy, phonon dispersion from given force constants (12 atoms): 1 s on 4 vCPUs (AMD EPYC).", "Together these used 20 vCPU-hours."]}}